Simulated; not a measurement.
{"formula": "Ru2MnGe", "space_group": "Fm-3m", "property": "relaxed structure and ground state", "method": {"name": "vdW-DF2", "program": "VASP 6.6.1", "in_general": "The crystal is relaxed with density functional theory in VASP, a plane-wave PAW code, using vdW-DF2, a nonlocal van der Waals functional, with spin. DFT starts from a learned potential's guess (PET-MAD or PET-OMat) where that lies near the starting structure, and from the starting structure too where the guess goes far. A few collinear magnetic orders are tried wherever a moment survives, and the relaxation keeps the starting symmetry unless such an order lowers it. All this is at 0 K, for perfectly ordered crystals, without zero-point energy, spin–orbit coupling or a Hubbard U. VASP gives the energies, forces and stresses, and our own optimiser moves the atoms and the cell, with the stress corrected for the finite cutoff.", "caveats": ["This functional's exchange is a GGA's, which makes a magnetic insulator's gap far too narrow, or closes it. In our test rev-vdW-DF2 gave NiCl₂ 1.0 eV, where HSE06 gave 4.2."]}, "notes": ["This functional's exchange is a GGA's, which makes a magnetic insulator's gap far too narrow, or closes it. In our test rev-vdW-DF2 gave NiCl₂ 1.0 eV, where HSE06 gave 4.2."], "structure": {"cell": {"a": 6.154}, "sites": [["Ru", "8c", 0.25, 0.25, 0.25], ["Mn", "4a", 0, 0, 0], ["Ge", "4b", 0.5, 0.5, 0.5]], "relaxed_in": "vdW-DF2", "starting_structure": "a calculated one from the Materials Cloud three-dimensional crystals database, as copied in the data set Massive Atomic Diversity", "before_relaxation": {"space_group": "Fm-3m", "cell": {"a": 5.924}, "sites": [["Ru", "8c", 0.25, 0.25, 0.25], ["Mn", "4a", 0, 0, 0], ["Ge", "4b", 0.5, 0.5, 0.5]]}}, "values": {"volume_Å3_per_atom": 14.57, "density_g_per_cm3": 9.4, "formation_energy_eV_per_atom": -0.106, "band_gap_eV": 0.0, "magnetic_order": "antiferromagnetic", "net_spin_moment_μB_per_formula_unit": 0.0, "largest_atomic_spin_moment_μB": 3.07}, "notes_on_the_results": {"notes": ["Relaxed Ru₂MnGe: space group Fm-3m, 4 atoms in the primitive cell, 14.57 Å³ per atom, 9.40 g/cm³", "Neighbours: Ru has 4 Ge at 2.66 Å, 4 Mn at 2.66 Å and 6 Ru at 3.08 Å. Mn has 8 Ru at 2.66 Å and 6 Ge at 3.08 Å. Ge has 8 Ru at 2.66 Å and 6 Mn at 3.08 Å.", "Formation energy: −0.106 eV per atom, from hcp Ru (space group P6_3/mmc), antiferromagnetic γ-Mn (space group I4/mmm, not its usual form) and Ge (space group Fd-3m).", "Magnetism: antiferromagnetic, with no net moment. Spins are opposed in half of the Mn–Mn pairs at 4.35 Å and in all at 6.15 Å. The spins form alternating (111) layers, 3.6 Å apart. The moments within atomic spheres, whose radii are about 0.4 of each atom's shortest bond and so grow with it, are Ru ±0.09, Mn ±3.07 μB.", "This is the lowest state found from five collinear starts. On the structure relaxed from parallel spins, rougher runs with fewer k-points give the states these energies in meV per Mn, by the share of Mn–Mn pairs that are opposed: this order (half at 4.35 Å and all at 6.15 Å), −38; parallel, 0; 2/3 at 4.35 Å and none at 6.15 Å, +42; 2/3 at 4.35 Å and 1/3 at 6.15 Å, +59. With each relaxed and with the full k-points, this state lies 34 meV per Mn below parallel spins. The list leaves out the state without moments, which lies at +1078.", "Band gap (vdW-DF2): none, so it is a metal. The density of states at the Fermi level, averaged over about 0.1 eV, is 0.70 per eV per atom."]}, "run_times": {"this_calculation": ["VASP, vdW-DF2 single point, 8 runs: from 23 s (4 atoms, 5×5×5 k-mesh, spin-polarised, light settings) to 3.6 min (8 atoms, 500 k-points, spin-polarised) on 16 vCPUs, summing to 12 min.", "VASP, vdW-DF2 single point (16 atoms, 128 k-points, spin-polarised, light settings): 4.5 min on 32 vCPUs (AMD EPYC).", "The learned potential PET-OMat, finite-difference Hessian to precondition DFT's relaxation, 4 runs: from 8 s (8 atoms) to 12 s (4 atoms) on 4 vCPUs (AMD EPYC), summing to 40 s.", "VASP, vdW-DF2 relaxation, 4 runs (spin-polarised, 3 steps): from 2.4 min (4 atoms, 7×7×7 k-mesh) to 6.8 min (8 atoms, 500 k-points) on 16 vCPUs, summing to 18 min.", "VASP, vdW-DF2 single point with band energies (8 atoms, 500 k-points, bands at 98 k-points, spin-polarised): 6.9 min on 16 vCPUs (Intel Xeon).", "Together these used 12 vCPU-hours."]}}